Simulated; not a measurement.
{"formula": "Ca2Cu7Al12", "space_group": "P-3", "property": "electric field gradients and quadrupole couplings", "method": {"name": "r²SCAN", "program": "dft", "known_error": "In our tests on 74 crystals, 83 quadrupole couplings of various elements lay typically 10% from the measured ones, and within 25% four times in five, though small ones can be far off."}, "notes": ["The gradients are for atoms at rest. Vzz is the tensor's principal value of largest size. A coupling is the size of eQVzz/h, for the isotope's tabulated quadrupole moment Q (Stone, IAEA, INDC(NDS)-0833, 2021). A site's number counts its element's sites in the structure's order."], "caution": "Some of these results are doubtful; see the notes after them.", "structure": {"cell": {"a": 10.001, "c": 3.929}, "sites": [["Ca", "2d", "1/3", "2/3", 0.2417], ["Cu", "1a", 0, 0, 0], ["Cu", "6g", 0.1199, 0.4089, 0.7441], ["Al", "6g", 0.0488, 0.6165, 0.7479], ["Al", "6g", 0.1157, 0.8503, 0.2428]], "relaxed_in": "r²SCAN", "starting_structure": "a calculated one from the Alexandria database"}, "values": {"sites": {"Ca": {"Vzz_1e21_V_per_m2": -1.48, "asymmetry": 0.0, "isotope": "43Ca", "quadrupole_coupling_size_MHz": 1.46, "highest_NQR_line_MHz": 0.314}, "Cu1": {"Vzz_1e21_V_per_m2": 3.54, "asymmetry": 0.0, "Vzz_axis": "along c", "isotope": "63Cu", "quadrupole_coupling_size_MHz": 18.8, "highest_NQR_line_MHz": 9.41}, "Cu2": {"Vzz_1e21_V_per_m2": 1.55, "asymmetry": 0.63, "Vzz_axis": "at right angles to c", "isotope": "63Cu", "quadrupole_coupling_size_MHz": 8.23, "highest_NQR_line_MHz": 4.38}, "Al1": {"Vzz_1e21_V_per_m2": -0.83, "asymmetry": 0.85, "isotope": "27Al", "quadrupole_coupling_size_MHz": 2.93, "highest_NQR_line_MHz": 0.794}, "Al2": {"Vzz_1e21_V_per_m2": 1.42, "asymmetry": 0.64, "isotope": "27Al", "quadrupole_coupling_size_MHz": 5.03, "highest_NQR_line_MHz": 1.41}}}, "ground_state": {"method": "r²SCAN", "program": "dft", "energy_above_hull_meV_per_atom": 62, "magnetic_order": "none"}, "notes_on_the_results": {"notes": ["At Cu2, a coarser mesh of k-points changes the gradient by 16%.", "By Löwdin's projections, Cu1's d orbitals hold 9.71 electrons, and dxy + dx²−y² − (dxz + dyz)/2 − dz² is −0.06, with z along the axis of Vzz; Cu2's d orbitals hold 9.70 electrons, and dxy + dx²−y² − (dxz + dyz)/2 − dz² is −0.02, with z along the axis of Vzz. These counts move charge from anions to cations, so they compare only between sites with like neighbours, and to about 0.03 electron. A positive imbalance makes Vzz more positive, but uneven p orbitals, which aren't counted, often outweigh it.", "At Ca, Al1 and Al2, a coarser mesh of k-points may change the gradient by up to a quarter, or by 0.04 × 10²¹ V/m² where it is small.", "Where the asymmetry is near 1, Vzz's sign and axis say little."]}, "run_times": {"this_property": ["r²SCAN single point with electric field gradients, 2 runs (21 atoms): 14 s (325 k-points) and 22 s (648 k-points) on 16 vCPUs (AMD EPYC).", "r²SCAN single point (21 atoms, 325 k-points): 17 s on 16 vCPUs (AMD EPYC).", "Together these used 14 vCPU-minutes."]}}